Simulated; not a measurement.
{"formula": "MnCrO3", "space_group": "P-1", "property": "electric field gradients and quadrupole couplings", "method": {"name": "r²SCAN+U (U = 1.7 eV on Mn and 1 eV on Cr)", "program": "dft", "known_error": "In our tests on 74 crystals, none a known magnet or with a U, 83 quadrupole couplings lay typically 10% from the measured ones, but small ones can be far off, and in four salts with nearly degenerate d orbitals Fe's Mössbauer splittings were mostly 1.6 to 3 times too large."}, "notes": ["The gradients are for atoms at rest. Vzz is the tensor's principal value of largest size. A coupling is the size of eQVzz/h, for the isotope's tabulated quadrupole moment Q (Stone, IAEA, INDC(NDS)-0833, 2021). A site's number counts its element's sites in the structure's order.", "The gradients are those of the magnetic state, whose order, uneven filling of the orbitals or slight distortion can give a site a gradient or an asymmetry that the structure's symmetry forbids. Where it makes a site's atoms differ, the largest is given. An NQR line leaves out the hyperfine field of that order, which would split it.", "The remaining notes are on the crystal's structure and ground state.", "In our tests on oxides, the gap in r²SCAN with a U missed measured ones by 0.5 eV on average, and was about as often too wide as too narrow.", "r²SCAN+U can choose the wrong magnetic order, or give one to a crystal that really has none.", "With a U, an order of the d orbitals can distort a crystal far more than it really does."], "caution": "Some of these results are doubtful; see the notes after them.", "values": {"sites": {"Mn": {"Vzz_1e21_V_per_m2": -2.5, "asymmetry": 0.49, "Vzz_axis": "at 88° to its shortest bond (to O)", "isotope": "55Mn", "quadrupole_coupling_size_MHz": 19.9, "highest_NQR_line_MHz": 5.73}, "Cr": {"Vzz_1e21_V_per_m2": -0.97, "asymmetry": 0.82, "isotope": "53Cr", "quadrupole_coupling_size_MHz": 3.54, "highest_NQR_line_MHz": 1.96}, "O1": {"Vzz_1e21_V_per_m2": -3.28, "asymmetry": 0.3, "isotope": "17O", "quadrupole_coupling_size_MHz": 2.03, "highest_NQR_line_MHz": 0.598}, "O2": {"Vzz_1e21_V_per_m2": -4.89, "asymmetry": 0.74, "isotope": "17O", "quadrupole_coupling_size_MHz": 3.03, "highest_NQR_line_MHz": 0.836}, "O3": {"Vzz_1e21_V_per_m2": -5.92, "asymmetry": 0.61, "isotope": "17O", "quadrupole_coupling_size_MHz": 3.67, "highest_NQR_line_MHz": 1.03}}}, "structure": {"cell": {"a": 4.888, "b": 5.025, "c": 5.281, "alpha": 63.41, "beta": 89.2, "gamma": 62.83}, "sites": [["Mn", "2i", 0.1437, 0.2141, 0.4435], ["Cr", "2i", 0.3473, 0.8063, 0.037], ["O", "2i", 0.0512, 0.0017, 0.2532], ["O", "2i", 0.2695, 0.282, 0.7515], ["O", "2i", 0.4193, 0.3362, 0.2302]], "relaxed_in": "r²SCAN+U (U = 1.7 eV on Mn and 1 eV on Cr)", "starting_structure": "a calculated one from the Open Quantum Materials Database"}, "ground_state": {"method": "r²SCAN+U", "program": "dft", "energy_above_hull_meV_per_atom": 41, "magnetic_order": "antiferromagnetic", "kind_of_order_is_decided_in_this_method": false}, "notes_on_the_results": {"notes": ["By Löwdin's projections, Mn's d orbitals hold 5.05 electrons, and dxy + dx²−y² − (dxz + dyz)/2 − dz² is −0.38, with z along the axis of Vzz. These counts move charge from anions to cations, so they compare only between sites with like neighbours, and to about 0.03 electron. A positive imbalance makes Vzz more positive, but uneven p orbitals, which aren't counted, often outweigh it.", "Where the asymmetry is near 1, Vzz's sign and axis say little.", "The remaining notes are on the crystal's structure and ground state.", "The crystal's relaxation began in space group R-3 with 10 atoms in the primitive cell, and didn't keep that symmetry.", "The magnetic order is undecided, since the states that were compared may fill their orbitals differently.", "Against the structure on which the magnetic orders were first compared, the lowest one's relaxation strains the crystal by up to 6.0% and shifts atoms by up to 0.13 Å.", "The electrons with a U may settle in several states, and this is the lowest that a search found in this cell."]}, "run_times": {"this_property": ["r²SCAN+U single point with electric field gradients (20 atoms, 192 k-points, spin-polarised): 91 s on 16 vCPUs (AMD EPYC).", "r²SCAN+U single point (20 atoms, 192 k-points, spin-polarised): 1.9 min on 16 vCPUs (AMD EPYC).", "Together these used 54 vCPU-minutes."]}}